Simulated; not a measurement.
{"material": "amorphous SiO₂/largely crystalline HfO₂ with an oxide layer of 75% Ti and 25% Pm", "family": "dipole layers between amorphous silica and largely crystalline hafnia", "design": {"dopant": "Ti", "codopant": "Pm", "share": 25}, "added_cations_1e14_per_cm2": {"Pm": 1.81, "Ti": 5.44}, "method": "Learned potentials made this structure. NEP89 quenched the two films, and PET-MAD relaxed them, and then, with every mass set to 25 u, melted the middle of the stack at 5000 K, held it at 3200 K for 4.5 ps, cooled it to 1400 K in 9 ps and then to 100 K, and relaxed it. r²SCAN in our DFT code at 500 eV (PAW, Γ point, dipole correction) then relaxed it for up to 12 steps, towards 0.12 eV/Å. Atoms tagged 0 stayed where the potentials put them, and those tagged 2 moved as one body. The undoped stacks' and crystalline oxides' values were calculated beforehand in our DFT code, with the same PAW files. A threshold shift is the vacuum step of a blank, which is the same stack with a layer of HfO₂, less this stack's. The learned potential is poor for open 4f shells, so it melted La in place of Pm, and only the DFT relaxation tells the two apart. There Pm is trivalent, with its 4f electrons held in the core, so their levels are left out of the gap.", "check_against_measurements": "This method missed its check: for six elements, differences between mean shifts were 0.32 V off, where 0.25 was allowed and predicting no change gives 0.44. That supports a large change's direction, and not its size. The other quantities are unchecked. No measured shift was compared for Pm. Measured with Ti alone, in other stacks: about +0.25 V for 1 nm of its oxide (Maeng et al., Applied Physics Letters 96, 082905, 2010).", "limits": "There is no silicon channel, gate metal or fixed charge, and the layer was put at the interface by hand. The potentials have no explicit long-range electrostatics. PET-MAD's energies favour large dipoles more than r²SCAN's do, so it probably exaggerates differences between layers. The slab's free faces can set its gap. The melt's height is fixed by an assumed volume for each oxide, which the added thickness mostly repeats.", "note": "This is one small glass. Its step scatters from glass to glass by 0.6 to 1.2 V, depending on the layer, so only the mean of many is a prediction. A state's shares are as our DFT code divides it among the atoms, and another division would give other shares.", "caution": "Some of these results are doubtful; see the notes after them.", "zero_of_the_shifts": "The blank only adds HfO₂ to HfO₂, which should shift nothing, yet its vacuum step lies 0.26 ± 0.05 V from that of the stack with no layer, for an unknown cause. So the zero of these shifts is unsure by about that much, and those from the blank were mostly more negative than the measured ones. This layer's mean shift is negative from the blank and positive from the stack with no layer, so the calculation doesn't show which way it moves a threshold.", "threshold_shift_of_all_cells_V": {"mean": -0.133, "standard_error": 0.073, "cells": 127, "mean_from_the_stack_with_no_layer": 0.135}, "r2SCAN": {"vacuum_step_hafnia_less_silica_eV": -1.695, "slab_gap_eV": 2.842, "highest_filled_state_shares": {"O": 0.94, "Si": 0.03, "Hf": 0.0, "Pm": 0.02, "Ti": 0.02}, "lowest_empty_state_shares": {"O": 0.22, "Si": 0.0, "Hf": 0.06, "Pm": 0.0, "Ti": 0.72}, "threshold_shift_V": 0.103, "largest_force_left_eV_per_angstrom": 0.566, "dopants": {"Pm": {"effective_coordination_number": 3.88, "oxygen_bond_angstrom": 2.286, "share_of_its_oxygens_on_Si": 0.78, "share_of_its_oxygens_on_Hf": 0.22}, "Ti": {"effective_coordination_number": 4.16, "oxygen_bond_angstrom": 1.854, "share_of_its_oxygens_on_Si": 0.23, "share_of_its_oxygens_on_Hf": 0.55}}, "Si_O_Si_bridges": 42, "oxygens_on_one_Si": 12, "O_O_bonds": 0}, "structure_from_the_learned_potentials": {"cell_angstrom": [10.5, 10.5, 29.0], "elements": "O O O Si O Si O Si O O O Si Si O Si O Si O O Si O O O Si Si O O O Si Si O Si O Si O Si O Si O Si O O Si O Si O O O O Si O O O O O O O O O O Si O Si O Si O O O O O Si O O O O O Hf O Hf Hf Hf Hf O O O O Hf O O Hf O O Hf O O Hf O O Hf O O O Hf O O O O Hf O Hf Hf O O O Hf O Hf O Hf O Hf O O Hf O O O O O O O O O O Hf Hf O Hf O Hf O O Hf O O Pm Ti O O O Ti O O O O Pm O O O Ti Ti Ti Ti O O O O", "tags": "00010110010111000001011011011100011010101001101101001010110000110101000111112111221121212222221222112111212122122211121211122221211211212212211211111111111111111111111", "positions_angstrom": [[5.747, 2.725, 7.648], [1.735, 3.892, 5.679], [0.318, 4.396, 7.826], [6.043, 3.356, 9.104], [6.294, 5.914, 7.508], [3.59, 4.483, 10.526], [2.185, 4.123, 9.782], [0.259, 4.372, 6.198], [9.318, 0.576, 5.417], [8.79, 4.742, 12.527], [5.131, 6.697, 5.412], [9.548, 8.55, 11.132], [0.898, 4.947, 9.24], [1.646, 0.781, 11.892], [8.843, 1.992, 6.078], [10.344, 5.91, 5.795], [7.461, 5.685, 8.61], [9.013, 8.357, 6.057], [1.593, 8.544, 7.781], [6.731, 8.0, 10.594], [6.5, 4.325, 5.457], [5.626, 8.847, 9.766], [9.983, 9.771, 12.1], [5.953, 2.95, 6.059], [1.567, 7.974, 9.257], [6.266, 7.652, 12.075], [3.918, 0.04, 8.644], [10.219, 5.045, 10.339], [10.004, 5.566, 11.896], [4.225, 8.953, 9.003], [9.634, 3.344, 5.588], [9.035, 6.769, 6.259], [1.346, 0.962, 8.45], [3.0, 0.596, 12.761], [3.826, 3.202, 11.489], [6.416, 5.857, 5.878], [0.301, 8.447, 10.1], [2.049, 9.017, 6.299], [6.048, 2.274, 10.327], [10.226, 0.905, 8.481], [7.084, 6.502, 9.95], [4.352, 7.884, 7.751], [3.193, 3.701, 6.407], [1.555, 6.402, 9.052], [0.958, 6.434, 16.519], [0.735, 9.336, 5.441], [2.966, 8.459, 9.97], [9.423, 3.014, 15.906], [9.304, 1.963, 7.647], [5.068, 2.187, 11.629], [8.743, 6.346, 7.832], [9.842, 10.011, 7.754], [0.925, 5.666, 12.639], [4.4, 3.028, 5.494], [8.118, 8.857, 10.448], [3.531, 5.275, 6.888], [4.875, 4.427, 9.489], [3.104, 9.594, 13.437], [7.236, 1.981, 5.742], [2.794, 10.474, 6.406], [9.833, 9.723, 6.154], [7.792, 6.409, 5.304], [10.499, 0.783, 11.703], [9.905, 1.792, 12.823], [3.943, 6.858, 6.514], [10.01, 1.022, 10.127], [7.516, 4.09, 8.927], [9.416, 7.132, 11.886], [2.828, 7.73, 5.701], [3.059, 2.506, 7.529], [2.815, 0.906, 7.759], [7.634, 6.717, 14.725], [2.265, 2.714, 20.098], [4.359, 0.738, 11.833], [8.2, 5.645, 17.386], [0.531, 5.054, 17.34], [0.398, 5.535, 23.266], [3.96, 7.676, 17.908], [9.248, 3.809, 17.79], [0.133, 1.099, 19.565], [2.149, 8.2, 22.161], [7.397, 5.536, 23.266], [2.224, 9.235, 16.227], [8.92, 0.175, 19.632], [7.398, 6.788, 21.682], [5.421, 7.923, 20.076], [9.147, 8.199, 22.164], [5.535, 2.727, 19.879], [7.396, 4.064, 21.878], [5.644, 2.948, 22.168], [0.396, 9.315, 21.878], [9.146, 4.388, 23.693], [7.399, 0.284, 23.272], [7.395, 1.538, 21.69], [3.963, 10.256, 18.039], [0.397, 0.283, 23.272], [5.652, 9.637, 23.693], [2.147, 4.386, 23.695], [3.945, 9.405, 15.302], [2.061, 0.212, 19.707], [7.4, 9.317, 21.875], [5.808, 5.415, 19.343], [7.685, 6.439, 19.53], [6.936, 0.292, 17.699], [5.642, 1.58, 23.644], [5.732, 5.803, 16.487], [2.145, 6.828, 23.633], [0.383, 6.558, 19.645], [5.647, 6.831, 23.636], [3.896, 5.536, 23.264], [5.465, 3.826, 17.965], [3.894, 4.063, 21.876], [9.145, 9.635, 23.696], [9.149, 1.578, 23.644], [2.2, 9.208, 18.34], [9.238, 7.737, 20.061], [2.103, 3.787, 18.447], [2.144, 1.576, 23.646], [5.69, 9.192, 18.499], [5.644, 4.39, 23.69], [3.901, 1.268, 19.593], [7.365, 3.012, 18.027], [5.698, 0.174, 19.895], [2.145, 2.946, 22.171], [0.397, 6.788, 21.68], [3.897, 6.788, 21.68], [2.15, 9.634, 23.691], [5.824, 8.778, 16.299], [9.15, 6.829, 23.638], [4.137, 7.466, 14.808], [2.244, 7.935, 20.018], [0.397, 1.536, 21.689], [2.08, 5.353, 19.762], [3.744, 2.597, 18.027], [9.145, 2.948, 22.17], [3.958, 6.44, 19.619], [3.894, 1.537, 21.688], [5.65, 8.2, 22.162], [9.377, 5.227, 19.506], [3.899, 0.283, 23.271], [3.902, 9.316, 21.877], [9.12, 2.66, 19.951], [7.4, 1.438, 19.525], [0.397, 4.063, 21.878], [1.038, 7.418, 17.868], [6.848, 5.654, 12.931], [9.473, 1.692, 14.66], [8.558, 9.019, 16.178], [5.346, 0.415, 15.158], [0.452, 2.584, 18.158], [4.065, 6.484, 16.445], [5.815, 2.673, 13.016], [0.136, 7.425, 15.55], [5.248, 3.24, 15.918], [7.215, 7.84, 18.223], [2.578, 7.057, 12.93], [3.248, 1.651, 14.016], [10.48, 0.236, 15.199], [3.678, 5.806, 11.436], [4.974, 2.12, 14.608], [10.439, 9.274, 16.225], [7.13, 10.213, 16.015], [7.335, 6.948, 16.406], [2.342, 6.001, 15.784], [7.849, 0.954, 14.866], [3.699, 5.11, 17.879], [0.356, 10.026, 17.9]]}, "structure_after_r2SCAN": {"cell_angstrom": [10.5, 10.5, 29.0], "elements": "O O O Si O Si O Si O O O Si Si O Si O Si O O Si O O O Si Si O O O Si Si O Si O Si O Si O Si O Si O O Si O Si O O O O Si O O O O O O O O O O Si O Si O Si O O O O O Si O O O O O Hf O Hf Hf Hf Hf O O O O Hf O O Hf O O Hf O O Hf O O Hf O O O Hf O O O O Hf O Hf Hf O O O Hf O Hf O Hf O Hf O O Hf O O O O O O O O O O Hf Hf O Hf O Hf O O Hf O O Pm Ti O O O Ti O O O O Pm O O O Ti Ti Ti Ti O O O O", "tags": "00010110010111000001011011011100011010101001101101001010110000110101000111112111221121212222221222112111212122122211121211122221211211212212211211111111111111111111111", "positions_angstrom": [[5.747, 2.725, 7.648], [1.735, 3.892, 5.679], [0.318, 4.396, 7.826], [6.084, 3.284, 9.115], [6.294, 5.914, 7.508], [3.557, 4.185, 10.612], [2.169, 4.096, 9.773], [0.259, 4.372, 6.198], [9.318, 0.576, 5.417], [8.334, 4.757, 12.098], [5.131, 6.697, 5.412], [9.642, 8.425, 11.12], [0.885, 4.929, 9.239], [1.662, 0.421, 11.701], [8.843, 1.992, 6.078], [10.344, 5.91, 5.795], [7.461, 5.685, 8.61], [9.013, 8.357, 6.057], [1.593, 8.544, 7.781], [6.763, 8.02, 10.538], [6.5, 4.325, 5.457], [5.729, 8.898, 9.657], [9.904, 9.673, 12.11], [5.953, 2.95, 6.059], [1.624, 7.984, 9.264], [6.243, 7.713, 12.006], [3.918, 0.04, 8.644], [10.117, 4.954, 10.214], [9.772, 5.314, 11.78], [4.27, 8.965, 8.987], [9.634, 3.344, 5.588], [9.035, 6.769, 6.259], [1.346, 0.962, 8.45], [3.015, 0.067, 12.514], [3.707, 2.676, 11.203], [6.416, 5.857, 5.878], [0.379, 8.55, 10.078], [2.049, 9.017, 6.299], [6.058, 2.014, 10.138], [10.226, 0.905, 8.481], [6.999, 6.481, 9.941], [4.352, 7.884, 7.751], [3.193, 3.701, 6.407], [1.532, 6.403, 9.144], [0.842, 5.733, 16.061], [0.735, 9.336, 5.441], [3.046, 8.418, 9.944], [9.356, 2.495, 15.549], [9.304, 1.963, 7.647], [5.012, 1.739, 11.36], [8.743, 6.346, 7.832], [9.842, 10.011, 7.754], [0.574, 4.978, 12.631], [4.4, 3.028, 5.494], [8.226, 8.694, 10.402], [3.531, 5.275, 6.888], [4.949, 4.332, 9.689], [3.042, 9.051, 13.152], [7.236, 1.981, 5.742], [2.794, 10.474, 6.406], [9.833, 9.723, 6.154], [7.792, 6.409, 5.304], [10.536, 0.601, 11.6], [10.019, 1.676, 12.686], [3.943, 6.858, 6.514], [9.976, 0.944, 10.098], [7.516, 4.09, 8.927], [9.753, 7.005, 11.871], [2.828, 7.73, 5.701], [3.059, 2.506, 7.529], [2.815, 0.906, 7.759], [7.449, 6.206, 14.292], [2.195, 1.931, 19.599], [4.362, 0.253, 11.566], [8.098, 4.931, 17.008], [0.436, 4.399, 16.961], [0.353, 4.746, 22.764], [3.893, 6.946, 17.396], [9.164, 3.104, 17.478], [0.125, 0.355, 19.072], [2.104, 7.41, 21.659], [7.352, 4.747, 22.764], [2.102, 8.487, 15.719], [8.911, -0.573, 19.163], [7.354, 5.999, 21.18], [5.36, 7.186, 19.561], [9.102, 7.41, 21.662], [5.479, 1.964, 19.422], [7.351, 3.275, 21.376], [5.6, 2.159, 21.666], [0.352, 8.525, 21.376], [9.101, 3.599, 23.191], [7.354, -0.506, 22.77], [7.35, 0.748, 21.188], [3.922, 9.505, 17.409], [0.353, -0.507, 22.77], [5.607, 8.847, 23.191], [2.102, 3.597, 23.194], [3.953, 8.737, 14.971], [2.065, -0.562, 19.214], [7.355, 8.528, 21.373], [5.739, 4.698, 18.884], [7.634, 5.725, 19.034], [6.928, -0.446, 17.226], [5.597, 0.791, 23.142], [5.668, 5.121, 16.043], [2.101, 6.039, 23.132], [0.333, 5.794, 19.139], [5.602, 6.042, 23.134], [3.851, 4.746, 22.762], [5.429, 3.084, 17.57], [3.849, 3.273, 21.374], [9.1, 8.845, 23.194], [9.104, 0.789, 23.142], [2.16, 8.459, 17.837], [9.212, 6.988, 19.559], [2.051, 3.034, 17.966], [2.1, 0.787, 23.145], [5.66, 8.454, 17.981], [5.6, 3.601, 23.188], [3.855, 0.51, 19.089], [7.314, 2.264, 17.619], [5.629, -0.577, 19.379], [2.1, 2.156, 21.669], [0.352, 5.998, 21.179], [3.853, 5.999, 21.178], [2.105, 8.844, 23.189], [5.858, 8.048, 15.842], [9.105, 6.04, 23.136], [4.069, 6.791, 14.426], [2.198, 7.173, 19.508], [0.352, 0.746, 21.187], [2.028, 4.588, 19.29], [3.692, 1.857, 17.562], [9.1, 2.158, 21.668], [3.889, 5.706, 19.123], [3.849, 0.747, 21.187], [5.605, 7.41, 21.66], [9.304, 4.478, 19.123], [3.855, -0.506, 22.769], [3.857, 8.526, 21.375], [9.09, 1.904, 19.459], [7.368, 0.65, 19.037], [0.352, 3.273, 21.377], [0.941, 6.741, 17.375], [6.348, 5.594, 12.469], [9.441, 1.192, 14.366], [8.606, 8.404, 15.684], [5.366, -0.316, 14.717], [0.399, 1.862, 17.676], [3.991, 5.714, 15.978], [5.769, 2.18, 12.738], [0.124, 6.731, 15.013], [5.291, 2.552, 15.595], [7.224, 7.177, 17.764], [2.057, 6.452, 13.109], [3.29, 1.085, 13.793], [10.504, -0.264, 14.863], [3.646, 5.309, 11.773], [5.05, 1.454, 14.27], [10.462, 8.696, 15.738], [7.154, 9.544, 15.511], [7.229, 6.268, 15.975], [2.215, 5.277, 15.295], [7.797, 0.422, 14.494], [3.631, 4.369, 17.396], [0.339, 9.355, 17.441]]}, "notes_on_the_results": {"known_limit": "Where our DFT code holds a lanthanide's 4f shell in the core, it uses pslibrary's PAW files with an added f projector. That projector was set by agreement with VASP, so a repeat in VASP isn't wholly independent. "}, "run_times": ["melt and quench of 2 cells with the learned potential PET-MAD, 64 runs (167 atoms): 2,032 to 8,424 s each on 4 vCPUs (AMD EPYC, Intel Xeon).", "r²SCAN relaxation in our DFT code, 128 runs (167 atoms): 123 to 1,285 s each on 16 vCPUs (AMD EPYC, Intel Xeon).", "HSE06 single point in our DFT code, 4 runs (167 atoms): 502 to 1,219 s each on 16 vCPUs (AMD EPYC, Intel Xeon)."]}